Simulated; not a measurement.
{"formula": "NbIr", "space_group": "P4/mmm", "property": "the elastic constants, and the bulk, shear and Young's moduli", "method": {"name": "small strains, starting from the crystal as relaxed in vdW-DF3-opt2", "program": "VASP 6.6.1", "run_in": "vdW-DF3-opt2", "as_run": ["VASP strained the relaxed crystal, in vdW-DF3-opt2."], "in_general": "The cell is strained slightly along each independent direction, its atoms are relaxed, and the elastic constants are read from the stresses, in the ground state's own method and magnetic order. The moduli are Hill's means for a dense polycrystal at 0 K. They say how a perfect crystal gives at first, and nothing of when it yields or breaks. Our DFT code, VASP or ABINIT gives the forces and stresses, and our own scripts fit the constants to them. Outside our DFT code they also relax the atoms, and they correct VASP's stress for its cutoff."}, "notes": ["VASP strained the relaxed crystal, in vdW-DF3-opt2."], "values": {"bulk_modulus_in_GPa": 273, "shear_modulus_in_GPa": 111, "Young's_modulus_in_GPa": 293}, "structure": {"cell": {"a": 2.856, "c": 3.874}, "sites": [["Nb", "1a", 0, 0, 0], ["Ir", "1d", 0.5, 0.5, 0.5]], "relaxed_in": "vdW-DF3-opt2", "starting_structure": "a measured one from the Crystallography Open Database"}, "notes_on_the_results": {"notes": ["Elastic constants in GPa (atoms relaxed under strains of about 2%, x along a and y in the plane of a and b): C₁₁ = 455, C₁₂ = 143, C₁₃ = 201, C₃₃ = 459, C₄₄ = 139, C₆₆ = 49.7.", "A polycrystal, by Hill's mean: bulk modulus 273 GPa, shear modulus 111 GPa, Young's modulus 293 GPa, Poisson's ratio 0.32."]}, "run_times": {"this_calculation": ["The learned potential PET-OMat, finite-difference Hessian to precondition DFT's relaxation, 4 runs (2 atoms): 1 to 2 s each on 4 vCPUs (Intel Xeon), summing to 6 s.", "VASP, vdW-DF3-opt2 relaxation in a fixed cell for the elastic constants, 4 runs (2 atoms, 17,661 k-points, 1 step): 3.4 to 26 min each on 16 vCPUs, summing to 55 min.", "Together these used 15 vCPU-hours."]}}